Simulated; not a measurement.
{"fragment": "cyclo[CH(SiH)CHCHCHCH]", "formula": "SiC5H6", "face": "NbSi₂(10-12)", "about": "Part of a network of reactions for the thermal atomic layer deposition of NbSi2 on itself. The slab was cut from the crystal at rev-vdW-DF2's lattice (a = 4.810, c = 6.607 Å), and is 7.6 Å thick, with its lowest 52% of atoms held and Si outermost. In rev-vdW-DF2 it had the lowest surface energy, by only 1 to 3%, of 24 endings of 6 low-index faces that aren't polar, each in its smallest cell, at chemical potentials midway between those of the film's equilibria with its two neighbouring solids. In rev-vdW-DF2's tests of this slab with Cl, CO and an adatom, a finer k-mesh than the energies' moved an energy of adsorption by up to 0.006 eV (0.5%), a wider cell (where the site was the same) by 0.01 eV (1.0%), and more held layers by 0.03 eV (2.5%), where the percentages are of those energies' mean size.", "method": "Plane-wave PAW DFT. rev-vdW-DF2 made the structures and vibrations, from starts that learned potentials proposed, and r²SCAN+rVV10, optB88-vdW and RPBE are single points on those structures. optB88-vdW is close kin to rev-vdW-DF2, so their agreement shows little, and RPBE has no dispersion, so it binds large fragments too weakly. A star marks what is adsorbed. Each fragment is alone in its cell on a clean face, where a film that grows is crowded and rough. Energies are electronic, with no zero-point energy unless they say so. The slab is Nb27Si60, with its lowest 45 atoms held, in a cell of 1.53 nm² by 25 Å, with a dipole correction. Its k-mesh is 2×2 shifted for structures and 3×3 shifted for energies, which are extrapolated from a Gaussian smearing of 0.2 eV. Each energy had a search for lower electronic states. rev-vdW-DF2's also tested for a magnet, and the other methods have spin only where it found one. Free molecules and solids were relaxed in rev-vdW-DF2 too, in cells and meshes of their own, and each method has one cutoff for them and the slab. Atoms count as bonded within 1.22 times the sum of their covalent radii plus 0.1 Å, and hollows of different stacking aren't told apart. Wavenumbers are with the slab held still, so by the reduced mass the stretch of a bond to one of its atoms is too low, by up to about half where that atom is much the lighter.", "search": "The learned potential PET-MAD relaxed 112 starts, which were made by docking it at random sites. It then tried 96 changes to the lowest. Another learned potential relaxed 144 more starts. DFT relaxed 5 of the proposed structures.", "known_errors": ["Against 9 binding energies of H, O and small molecules on Ru, Rh and Ir, derived from measurements, the mean absolute error was 0.33 eV (29% of the mean size) in rev-vdW-DF2, 0.49 (43%) in r²SCAN+rVV10, 0.33 (29%) in optB88-vdW and 0.29 (25%) in RPBE. In rev-vdW-DF2, all of them were too strong. RPBE's error is mostly that of NH₃ and two alkanes, which it binds too weakly or not at all. In rev-vdW-DF2, 7 differences between them of over 0.2 eV (0.61 on average) were 25% off, and 100% had the right sign. So rev-vdW-DF2 missed our pass mark (0.2 eV and 25%, with differences under 50% off and 85% right in sign). Trends between faces are barely tested. No measured case had a halogen, a precursor or a large ligand, or was on Mo or a compound.", "A random 75 early fragments were searched again, about three times as hard and from another seed. In rev-vdW-DF2 that found a state over 0.1 eV lower (3% of a mean formation energy) in 6 of them, by at most 0.8 eV. The larger ones among them had had about 50 to 65 starts on PET-MAD, where later ones have 112."], "first_starts_that_became_something_else_on_PET-MAD": {"[CH]1[CH][CH]2[SiH][CH]2[CH]1*": 20, "(Cp)* + SiH*": 3, "cyclo[CCHCH(SiH)CHCH]* + H*": 1, "[C]1[CH][CH][CH]2[SiH][CH]12* + H*": 1, "others": 1}, "formation_energy_eV": {"reaction": "SiH4(g) + 5 CH4(g) → cyclo[CH(SiH)CHCHCHCH]* + 9 H2(g)", "rev-vdW-DF2": 4.42, "r²SCAN+rVV10": 5.19, "optB88-vdW": 4.63, "RPBE": 6.33, "range": "1.91 eV, 37% of their mean size (0.77 eV without RPBE)", "signs": "agree"}, "in_rev-vdW-DF2": {"bonded": "Si to 2 Nb and 2 Si; H to 1 Nb; C to 1 Si (×2)", "bonds_to_the_slab_Å": {"Si1–Si(s)": [2.47, 2.56], "Si1–Nb(s)": [2.58, 2.7], "H2–Nb(s)": [1.9], "C5–Si(s)": [2.04], "C11–Si(s)": [2.05]}, "own_bonds_Å": {"Si1–H2": 1.76, "Si1–C3": 1.93, "C3–C5": 1.55, "C5–C7": 1.48, "C7–C9": 1.36, "C3–C11": 1.56, "C9–C11": 1.48}, "bader_charge_e": -1.21, "bader_charges_e": {"Si1": 0.74, "C3": -0.59, "C5": -0.47, "C7": -0.06, "C9": -0.05, "C11": -0.47}, "work_function_eV": {"clean": 4.98, "with_it": 4.48}, "d_band_centre_of_the_bonded_atoms_when_clean_eV": 0.6, "largest_move_of_a_slab_atom_Å": 0.4, "wavenumbers_cm-1": "122 139 212 215 236 268 310 344 445 513 577 659 732 754 768 852 889 907 942 959 991 1008 1013 1068 1088 1148 1219 1236 1325 1458 1499 2919 2959 2970 3082 3104", "poses_and_their_eV_above_it_on_the_structures_mesh": [["Si to 2 Nb and 2 Si; H to 1 Nb; C to 1 Si (×2)", 0.0], ["Si to 2 Nb and 3 Si; C to 1 Si (×2)", 0.14], ["Si to 2 Nb and 2 Si; H to 1 Nb; C to 1 Si (×2); C to 1 Nb", 0.23], ["Si to 1 Nb and 2 Si; C to 1 Nb and 1 Si; C to 1 Nb (×2); C to 1 Si", 0.31], ["Si to 2 Nb and 1 Si; H to 1 Nb; C to 1 Si (×2)", 0.46]], "structure_Å": "Si1 0.00 0.00 0.46; H2 0.80 -1.56 0.67; C3 -1.18 -0.53 1.88; H4 -0.69 -0.43 2.87; C5 -2.55 0.20 1.92; H6 -2.58 1.05 2.62; C7 -3.52 -0.88 2.18; H8 -4.57 -0.69 2.43; C9 -2.98 -2.11 1.99; H10 -3.52 -3.05 2.06; C11 -1.54 -2.03 1.64; H12 -0.90 -2.73 2.20; Nb(s) -1.69 -0.33 -1.62; Nb(s) 1.29 -1.53 -1.17; Si(s) -0.91 2.14 -0.61; Si(s) 2.11 1.01 -0.34; Si(s) -3.23 1.02 0.17; Si(s) -1.17 -2.60 -0.29"}, "run_times": ["a search for a fragment's poses with the learned potential PET-MAD (99 atoms): 1,164 s on 16 vCPUs (Intel Xeon).", "relaxations with a learned potential, and not DFT (99 atoms): 26 s on one shared H100.", "rev-vdW-DF2 relaxation of a slab, 6 runs (87 to 99 atoms): 33 to 286 s each on 16 vCPUs (AMD EPYC, Intel Xeon).", "rev-vdW-DF2 single point on a slab, with a search for lower electronic states, 3 runs (87 to 99 atoms): 16 to 178 s each on 16 vCPUs (AMD EPYC).", "r²SCAN+rVV10 single point on a slab, with a search for lower electronic states, 2 runs (87 to 99 atoms): 89 to 189 s each on 16 vCPUs (AMD EPYC, Intel Xeon).", "optB88-vdW single point on a slab, with a search for lower electronic states, 2 runs (87 to 99 atoms): 45 to 48 s each on 16 vCPUs (AMD EPYC).", "RPBE single point on a slab, with a search for lower electronic states, 2 runs (87 to 99 atoms): 24 to 39 s each on 16 vCPUs (AMD EPYC).", "rev-vdW-DF2 force constants of an adsorbate by finite differences in the DFT code, 2 runs (99 atoms): 492 to 1,177 s each on 16 vCPUs (AMD EPYC, Intel Xeon)."]}